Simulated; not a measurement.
{"formula": "La2NiPd3Sb4", "space_group": "P-4m2", "property": "electric field gradients and quadrupole couplings", "method": {"name": "r²SCAN", "program": "our DFT code", "known_error": "In our tests on 74 crystals, 83 quadrupole couplings of various elements lay typically 10% from the measured ones, and within 25% four times in five, though small ones can be far off."}, "notes": ["The gradients are for atoms at rest. Vzz is the tensor's principal value of largest size. A coupling is the size of eQVzz/h, for the isotope's tabulated quadrupole moment Q (Stone, IAEA, INDC(NDS)-0833, 2021). A site's number counts its element's sites in the structure's order.", "Spin–orbit coupling is left out, which can move the gradients at and beside Sb. In our tests it moved some heavy elements' by next to nothing, and Bi's in Bi₂Se₃ by over half.", "The gradient at Ni is less sure than the known error says. In our repeats of gradients over 0.3 × 10²¹ V/m² that passed our other checks, our DFT code's and VASP's sizes differed by over a quarter at 17 of 48 sites of Ni and 12 of 44 of Ir, against 4% of all others."], "caution": "Some of these results are doubtful; see the notes after them.", "values": {"sites": {"La": {"Vzz_1e21_V_per_m2": 1.9, "asymmetry": 0.28, "isotope": "139La", "quadrupole_coupling_size_MHz": 9.45, "highest_NQR_line_MHz": 2.01}, "Ni": {"Vzz_1e21_V_per_m2": -0.43, "asymmetry": 0.0, "isotope": "61Ni", "quadrupole_coupling_size_MHz": 1.68, "highest_NQR_line_MHz": 0.839}, "Pd1": {"Vzz_1e21_V_per_m2": -1.09, "asymmetry": 0.0, "isotope": "105Pd", "quadrupole_coupling_size_MHz": 17.4, "highest_NQR_line_MHz": 5.21}, "Pd2": {"Vzz_1e21_V_per_m2": -1.61, "asymmetry": 0.07, "isotope": "105Pd", "quadrupole_coupling_size_MHz": 25.7, "highest_NQR_line_MHz": 7.71}, "Sb1": {"Vzz_1e21_V_per_m2": -19.5, "asymmetry": 0.0, "Vzz_axis": "along c", "isotope": "121Sb", "quadrupole_coupling_size_MHz": 257, "highest_NQR_line_MHz": 77.0}, "Sb2": {"Vzz_1e21_V_per_m2": -20.0, "asymmetry": 0.0, "Vzz_axis": "along c", "isotope": "121Sb", "quadrupole_coupling_size_MHz": 262, "highest_NQR_line_MHz": 78.6}, "Sb3": {"Vzz_1e21_V_per_m2": 1.77, "asymmetry": 0.49, "Vzz_axis": "along c (towards a neighbouring Pd)", "isotope": "121Sb", "quadrupole_coupling_size_MHz": 23.3, "highest_NQR_line_MHz": 6.69}}}, "structure": {"cell": {"a": 4.625, "c": 10.489}, "sites": [["La", "2g", 0, 0.5, 0.2364], ["Ni", "1a", 0, 0, 0], ["Pd", "1b", 0.5, 0.5, 0], ["Pd", "2g", 0, 0.5, 0.6298], ["Sb", "1c", 0.5, 0.5, 0.5], ["Sb", "1d", 0, 0, 0.5], ["Sb", "2g", 0, 0.5, 0.8789]], "relaxed_in": "r²SCAN", "starting_structure": "a calculated one from the Alexandria database"}, "ground_state": {"method": "r²SCAN", "program": "our DFT code", "energy_above_hull_meV_per_atom": 42, "magnetic_order": "none"}, "notes_on_the_results": {"notes": ["By Löwdin's projections, Sb1's p orbital along the axis of Vzz holds 1.29 electrons, and the two across it 1.06 each on average; Sb2's p orbital along the axis of Vzz holds 1.30 electrons, and the two across it 1.06 each on average; Sb3's p orbital along the axis of Vzz holds 1.21 electrons, and the two across it 1.24 each on average. These counts move charge from anions to cations, so they compare only between sites with like neighbours, and to about 0.03 electron. In our tests such counts followed large changes of a gradient, but not always those of about 10%.", "The gradient at Pd1 and Pd2 is what is left of large parts that cancel. In our repeats of gradients over 0.3 × 10²¹ V/m² that passed our other checks, our DFT code's and VASP's sizes differed by over a quarter at 3 of 36 sites of Pd and 12 of 55 of Pt.", "At La, Ni, Pd1 and Pd2, a coarser mesh of k-points may change the gradient by up to a quarter, or by 0.04 × 10²¹ V/m² where it is small."]}, "run_times": {"this_property": ["Our DFT code, r²SCAN single point with electric field gradients (10 atoms, 1,800 k-points): 44 s on 16 vCPUs (AMD EPYC).", "Our DFT code, r²SCAN single point with electric field gradients (10 atoms, 784 k-points): 1.8 min on 4 vCPUs (AMD EPYC).", "Our DFT code, r²SCAN single point (10 atoms, 384 k-points): 68 s on 4 vCPUs (AMD EPYC).", "Together these used 23 vCPU-minutes."]}}